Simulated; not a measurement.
{"formula": "BaDy2NiO5", "space_group": "Immm", "property": "band gap", "method": {"name": "HSE06, without phonons or spin–orbit coupling", "program": "our DFT code", "known_error": "In our tests on 44 magnetic insulators of 3d metals, HSE06 missed the measured gap, mostly an edge of absorption, by 0.7 eV on average, and was usually too wide."}, "notes": ["Whether the gap is direct is judged in the zone of the magnetic cell, which is twice as large as the crystal's primitive cell and folds its bands.", "Real 4f levels can lie within the gap, and absorb light below it.", "Excitations within a partly filled d shell can absorb light far below this gap.", "The remaining notes are on the crystal's structure and ground state.", "Dy is calculated as trivalent, with its 4f electrons held in the core, so their moment and levels are left out. Its PAW file is pslibrary's, regenerated with an added f projector that was set by agreement with VASP.", "r²SCAN+U can choose the wrong magnetic order, or give one to a crystal that really has none."], "structure": {"cell": {"a": 3.765, "b": 5.754, "c": 11.338}, "sites": [["Ba", "2a", 0, 0, 0], ["Dy", "4j", 0.5, 0, 0.2971], ["Ni", "2c", 0.5, 0.5, 0], ["O", "2d", 0.5, 0, 0.5], ["O", "8l", 0, 0.2399, 0.3505]], "relaxed_in": "r²SCAN+U (U = 2.4 eV on Ni)", "starting_structure": "a measured one from the Crystallography Open Database"}, "values": {"band_gap_eV": 3.63, "gap_type": "indirect", "least_direct_gap_eV": 3.85, "sizes_of_the_largest_moments_within_atomic_spheres_μB": {"Ni": 1.63}}, "ground_state": {"method": "r²SCAN+U", "program": "our DFT code", "energy_above_hull_meV_per_atom": 5, "band_gap_eV": 2.69, "magnetic_order_without_4f_moments": "antiferromagnetic"}, "run_times": {"this_property": ["Our DFT code, HSE06 single point with band energies (18 atoms, 30 k-points, bands at 4 k-points, spin-polarised): 4.2 min on 16 vCPUs (AMD EPYC)."]}}